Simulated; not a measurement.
{"title": "Cl₂ breaking the Si–N back bond (to *N) of (*N)₂(*NH)SiCl, on β-Si₃N₄(0001) with 6.0 NH₂ and 6.0 NH per nm²", "sort": "cleavage of a back bond", "process": "chemical etching, by neutral molecules or atoms in a vacuum, with no ions, light or solvent", "equation": "(*N)₂(*NH)SiCl + Cl₂(g) → (*N)(*NH)SiCl₂ + *NCl", "notation": "A star marks an atom that is bound to the rest of the solid, a dot a dangling bond, and (g) one molecule or atom in the gas.", "surface": "β-Si₃N₄(0001) with 6.0 NH₂ and 6.0 NH per nm². On the reacting Si atom, Cl took the place of NH₂.", "molecules": ["Cl₂, chlorine"], "series": [{"series": "A molecule breaks one of a surface atom's bonds (the proton's relay: none; the surface: β-Si₃N₄(0001) with 6.0 NH₂ and 6.0 NH per nm²; the site: 1; the bond: to *N (a back bond); the atom's end groups: Cl; the atom's bonds to the solid: 3)", "what_changes": "the etchant", "here": "Cl₂"}, {"series": "A molecule breaks one of a surface atom's bonds (the etchant: Cl₂; the proton's relay: none; the surface: β-Si₃N₄(0001) with 6.0 NH₂ and 6.0 NH per nm²; the site: 1; the atom's end groups: Cl; the atom's bonds to the solid: 3; the kind of bond: one to the solid)", "what_changes": "the bond", "here": "to *N (a back bond)"}, {"series": "A molecule breaks one of a surface atom's bonds (the etchant: Cl₂; the proton's relay: none; the atom's end groups: Cl; the atom's bonds to the solid: 3; the kind of bond: one to the solid)", "what_changes": "the surface and its site, and where an atom has unlike bonds the one that breaks", "here": "β-Si₃N₄(0001) with 6.0 NH₂ and 6.0 NH per nm²; site 1; (*N)₂(*NH)SiCl; bond to *N (a back bond)"}, {"series": "A molecule breaks one of a surface atom's bonds (the etchant: Cl₂; the proton's relay: none; the surface: β-Si₃N₄(0001) with 6.0 NH₂ and 6.0 NH per nm²; the site: 1; the atom's end groups at first: Cl; the kind of bond: one to the solid; the earlier steps' gas: HCl)", "what_changes": "the number of earlier steps on that atom, and where an atom has unlike bonds the one that breaks", "here": "0, (*N)₂(*NH)SiCl, bond to *N (a back bond)"}], "method": {"slab": "The slab was cut from the bulk crystal, with five atomic planes. Its lowest layers are held at the bulk's places, and their cut bonds are capped with H. Its top was annealed with the learned potential PET-MAD-S 1.6, and r²SCAN+rVV10 then chose among several forms. For this record DFT relaxed all but the 60 held atoms of the slab's 157 (Si₄₅N₆₈H₄₃Cl), in a periodic cell of 13.16 by 13.16 Å at 120° (1.50 nm²) that is 25 Å high. The cell's sides and the held atoms' places were set beforehand, with our DFT code, another plane-wave PAW code.", "dft": "Plane-wave PAW DFT in VASP 6.6.1, with a cutoff of 500 eV, the Γ point alone, Gaussian smearing of 0.01 eV and a dipole correction. Each gas is one molecule in a box, at the same cutoff. The PAW datasets are VASP's Cl_h, H_GW, N_GW_new and Si, whose projectors are applied in real space on slabs. Structures were converged on r²SCAN+rVV10's own forces, to 0.03 eV/Å unless a doubt says otherwise, by our optimiser, in which a learned potential only chooses the next point. Each energy is then a single point from a fresh start, with its total moment held at a whole number. Where a closed shell on a slab had orbitals that polarise easily, or a narrow gap, a start with opposed moments was tried too, and a triplet if that won, if the gap was narrow or, in r²SCAN+rVV10, if one atom had filled and empty levels close together. A molecule with a small gap was tried at other total moments. Other methods began from r²SCAN+rVV10's moments, and on a slab kept an open shell's total. The lowest state is given, and that search can miss a lower one. The values in HSE06-D3(BJ), rev-vdW-DF2 and RPBE are such single points on r²SCAN+rVV10's structures, and not those methods' own minima or saddles. RPBE has no dispersion term, so can put a state that dispersion binds, as it does a large adsorbed molecule, far too high. Short launches in RPBE start each run, seed its spins, and print the charges of r²SCAN+rVV10's orbitals, which they then hold still. Their energies and forces, of which VASP can warn, aren't used. HSE06's exact exchange is on VASP's coarser grid (PRECFOCK = Fast), which by an estimate puts about 1% of such cases off by 0.02 to 0.05 eV, or over 10% of a small value.", "search": "Paths were searched with the potential PET-MAD (PET-MAD-S 1.6, learned from r²SCAN without spin), with D3(BJ) added. From 2 choices of reacting atoms it relaxed 128 poses with the bonds half made, tried to climb from 3 of them to saddles, and drove the bonds from 42 other starts, and found 0 paths. One of the lowest paths was then tried in DFT. Each saddle has a negative curvature in DFT, and was followed down on both sides. A lower path, or another reaction altogether, may exist. Any barrier between the gas and the path's start wasn't searched for in DFT. Beside those counts, a second search from 22 new starts, with another learned potential, offered DFT one further path. The path that is given came from it. Paths that begin after some other reaction were refused. That was so for 14 of the first search's tries, so another reaction may come first. The lowest product was also sought by a second search, from new starts.", "clusters": "A value “on a cluster” is the slab's in HSE06-D3(BJ), plus the named method's less HSE06-D3(BJ)'s on H17Cl3N6Si5, which is cut from each structure around the reacting atoms, with H on its 15 cut bonds. A gas is its own cluster. Those runs are PySCF's, all-electron and scalar-relativistic (X2C), with density fitting and no counterpoise correction. The functionals are in x2c-TZVPPall with added diffuse functions, and the VV10 and rVV10 terms are evaluated on densities that were converged without them. Whatever the cluster leaves out, such as most of a molecule's binding by dispersion, stays the hybrid's. As a test of the cut, the change from r²SCAN+rVV10 to HSE06-D3(BJ) in the barrier differs by 0.07 eV between cluster and slab, or 2% of that value. In six steps of deposition, ωB97M-V's values on a cluster lay a mean 0.07 eV (6%) from its values on the whole slab in our DFT code, mostly binding more, and 0.19 eV (25%) for one adsorption.", "zero_point_terms": "They are harmonic, from the vibrations of 10 atoms at and around the reacting bonds, with all the others held. DFT's are from central differences of 0.03 Å, which soften the turning of an X–H, so that a free H₂'s or HF's reads up to about 200i cm⁻¹. "}, "known_errors": ["Where 17 saddles from the same search were set against experiments, mostly for small molecules on silicon and metals, r²SCAN+rVV10's energy from the gas was off by 0.38 eV on average (70% of their mean size), and too low in 16. Against seven measured activation energies of eliminations from silanes, halodisilanes and germanes in the gas, r²SCAN+rVV10 with zero-point terms was off by 0.18 eV on average (8%), and missed our mark on the changes between like reactions (0.28 eV off, or about 100% of their mean size). On those molecules ωB97M-V (7%) and CCSD(T) (5%) met our marks. The highest step of one atom's removal didn't predict the measured activation energies of eight whole etches of Si and SiO₂, and missed our mark. Three of those, all by halogens or their atoms, had a stage for which no path to a stable product was found, and the other five were off by 0.8 eV on average (about 80%). These checks, and any counts of repeated searches, are from calculations in our DFT code, another code. The quickest 26 of 28 steps that were searched afresh in both codes had the same sort of outcome, though in one a search found only a part of the path. Their r²SCAN+rVV10 barriers and other energies differed by a mean 0.018 eV (under 2%), and by at most 0.05 eV but for two reaction energies (0.13 and 0.28 eV), whose searches probably found different products. The other 2 weren't compared.", "In a random 44 steps with a whole barrier, a harder search from another seed moved that by a mean 0.04 eV (3%), and lowered no highest saddle by over 0.05 eV, but in two it found only a barrier 0.3 or 0.5 eV (5 or 48%) higher. Of eight with a partial or stray path, it lowered one by 1.05 eV (75% of those barriers' mean). Of 11 with no barrier, it gave a saddle in one. ", "Energies are electronic ones, extrapolated to no smearing, with no zero-point, thermal or entropy terms and no spin–orbit coupling. They hold for this slab and coverage, and the slab's size wasn't varied for this case."], "doubts": ["In this step both of the molecule's halves form new bonds. A step in which one atom is taken and the rest escapes as a radical wasn't searched, and may be easier.", "The crystal's own narrow channels run straight through the slab, to its held back."], "reacting_bonds": {"mechanism_searched": "The reacting Si atom gains Cl, and the N atom from which it parts gains Cl.", "site_and_mechanism": "directly", "bonds_to_form": ["Si85–Cl158", "N94–Cl159"], "bonds_to_break": ["Cl158–Cl159", "Si85–N94"]}, "outcome": "Three saddles were found on the path.", "values": [{"quantity": "barrier", "definition": "The energy of saddle 3 less that of the adsorbed complex. It's the path's largest rise from a minimum to a later saddle. The path itself starts 0.39 eV above the latter, and no barrier between those two was calculated.", "eV": {"r²SCAN+rVV10": 3.76, "HSE06-D3(BJ)": 3.63, "rev-vdW-DF2": 3.64, "RPBE": 4.01, "ωB97M-V on a cluster": 3.57}, "agreement": "The slab's 3 methods with dispersion span 0.13 eV, or 3% of r²SCAN+rVV10's value.", "zero_point_term_to_add_eV": {"r²SCAN+rVV10": -0.04}}, {"quantity": "saddle's energy from the gas", "definition": "The energy of saddle 3 less that of the reactants apart. It's negative where the saddle lies below the gas's level.", "eV": {"r²SCAN+rVV10": 3.01, "HSE06-D3(BJ)": 3.07, "rev-vdW-DF2": 2.89, "RPBE": 3.9, "ωB97M-V on a cluster": 3.08}, "agreement": "The slab's 3 methods with dispersion agree on the sign, and span 0.18 eV, or 6% of r²SCAN+rVV10's value. RPBE, without dispersion, has the same sign as r²SCAN+rVV10.", "zero_point_term_to_add_eV": {"r²SCAN+rVV10": -0.01}}, {"quantity": "reverse barrier", "definition": "The energy of saddle 1 less that of intermediate 1. It's the largest such rise on the way back from the path's end.", "eV": {"r²SCAN+rVV10": 0.65, "HSE06-D3(BJ)": 0.77, "rev-vdW-DF2": 0.51, "RPBE": 0.37, "ωB97M-V on a cluster": 0.99}, "agreement": "The slab's 3 methods with dispersion span 0.26 eV, or 40% of r²SCAN+rVV10's value.", "zero_point_term_to_add_eV": {"r²SCAN+rVV10": -0.02}}, {"quantity": "largest rise", "definition": "Each method's own largest rise from one state to a later one, between the reactants and the products, among the states that it calculated. In r²SCAN+rVV10 it's from the adsorbed complex to saddle 3.", "eV": {"r²SCAN+rVV10": 3.76, "HSE06-D3(BJ)": 3.63, "rev-vdW-DF2": 3.64, "RPBE": 4.05, "ωB97M-V on a cluster": 3.57}, "agreement": "The slab's 3 methods with dispersion span 0.13 eV, or 3% of r²SCAN+rVV10's value.", "zero_point_term_to_add_eV": {"r²SCAN+rVV10": -0.04}}, {"quantity": "adsorption energy", "definition": "The energy of the adsorbed complex less that of the reactants apart. It's negative where the gas binds, before it reacts. Only places near the reacting sites were searched.", "eV": {"r²SCAN+rVV10": -0.75, "HSE06-D3(BJ)": -0.56, "rev-vdW-DF2": -0.76, "RPBE": -0.12, "ωB97M-V on a cluster": -0.49}, "agreement": "The slab's 3 methods with dispersion agree on the sign, and span 0.20 eV, or 27% of r²SCAN+rVV10's value. RPBE, without dispersion, has the same sign as r²SCAN+rVV10.", "zero_point_term_to_add_eV": {"r²SCAN+rVV10": 0.03}}, {"quantity": "reaction energy", "definition": "The energy of the path's end less that of the reactants apart. It's negative where the step releases energy. The product is the minimum in which this path ends, and may not be the lowest.", "eV": {"r²SCAN+rVV10": 2.95, "HSE06-D3(BJ)": 3.0, "rev-vdW-DF2": 2.82, "RPBE": 3.93, "ωB97M-V on a cluster": 3.02}, "agreement": "The slab's 3 methods with dispersion agree on the sign, and span 0.18 eV, or 6% of r²SCAN+rVV10's value. RPBE, without dispersion, has the same sign as r²SCAN+rVV10.", "zero_point_term_to_add_eV": {"r²SCAN+rVV10": -0.01}}, {"quantity": "reaction energy to the lowest product found", "definition": "The same equation's energy, to the lowest product of a separate search over sites and conformers, which a learned potential proposed and DFT relaxed. No path to that product was calculated. This case's series take this value. Its route or site: directly. In it N79 is bonded to Cl159, Si67 and Si43; Si85 is bonded to N94, N99, Cl157 and Cl158; Cl158 is bonded to Si85; Cl159 is bonded to N79, Si72 and Si67.", "eV": {"r²SCAN+rVV10": 2.44, "HSE06-D3(BJ)": 2.45, "rev-vdW-DF2": 2.36, "RPBE": 3.62}, "agreement": "The slab's 3 methods with dispersion agree on the sign, and span 0.09 eV, or 4% of r²SCAN+rVV10's value. RPBE, without dispersion, has the same sign as r²SCAN+rVV10."}], "rate_constants": {"about": "log₁₀ of rates in s⁻¹ over one saddle at one site, by harmonic transition-state theory. Each takes its method's energies, and r²SCAN+rVV10's quantum vibrations of the atoms that the zero-point terms cover, with those under 50 cm⁻¹ raised to that. The spread is that of the methods with dispersion. It isn't the whole error, since tunnelling, other paths, anharmonic motion and the other atoms' entropy are left out. None is given where a barrier is too low for the theory, or from a molecule that the method binds by under 3kT. They haven't been checked against measurements, and aren't rates of growth or etching.", "tables": [{"of": "From the gas over saddle 3. It's for a free site and an ideal gas at 1 Torr, and holds while adsorbed molecules mostly desorb again. None is given where they would mostly fill the site. ", "rates": [{"celsius": 25, "log10_per_second": {"r²SCAN+rVV10": null, "HSE06-D3(BJ)": -50.8, "rev-vdW-DF2": null, "RPBE": -64.8, "ωB97M-V on a cluster": -51.0}}, {"celsius": 250, "log10_per_second": {"r²SCAN+rVV10": -27.7, "HSE06-D3(BJ)": -28.4, "rev-vdW-DF2": -26.6, "RPBE": -36.3, "ωB97M-V on a cluster": -28.5}, "spread_in_decades": 1.9}, {"celsius": 600, "log10_per_second": {"r²SCAN+rVV10": -15.9, "HSE06-D3(BJ)": -16.2, "rev-vdW-DF2": -15.2, "RPBE": -21.0, "ωB97M-V on a cluster": -16.3}, "spread_in_decades": 1.1}]}, {"of": "From the adsorbed complex over saddle 3. The molecule can desorb instead, so this doesn't rank gases by how readily they react. ", "rates": [{"celsius": 25, "log10_per_second": {"r²SCAN+rVV10": -51.1, "HSE06-D3(BJ)": -49.0, "rev-vdW-DF2": -49.2, "RPBE": -55.4, "ωB97M-V on a cluster": -48.0}, "spread_in_decades": 3.1}, {"celsius": 250, "log10_per_second": {"r²SCAN+rVV10": -24.0, "HSE06-D3(BJ)": -22.8, "rev-vdW-DF2": -22.9, "RPBE": null, "ωB97M-V on a cluster": -22.2}, "spread_in_decades": 1.8}, {"celsius": 600, "log10_per_second": {"r²SCAN+rVV10": -9.6, "HSE06-D3(BJ)": -8.8, "rev-vdW-DF2": -8.9, "RPBE": null, "ωB97M-V on a cluster": -8.5}, "spread_in_decades": 1.1}]}, {"of": "Backwards from intermediate 1 over saddle 1.", "rates": [{"celsius": 25, "log10_per_second": {"r²SCAN+rVV10": 2.1, "HSE06-D3(BJ)": 0.1, "rev-vdW-DF2": 4.4, "RPBE": 6.8, "ωB97M-V on a cluster": -3.7}, "spread_in_decades": 8.1}, {"celsius": 250, "log10_per_second": {"r²SCAN+rVV10": 6.8, "HSE06-D3(BJ)": 5.7, "rev-vdW-DF2": 8.1, "RPBE": 9.5, "ωB97M-V on a cluster": 3.5}, "spread_in_decades": 4.6}, {"celsius": 600, "log10_per_second": {"r²SCAN+rVV10": 9.3, "HSE06-D3(BJ)": 8.6, "rev-vdW-DF2": 10.1, "RPBE": 10.9, "ωB97M-V on a cluster": 7.4}, "spread_in_decades": 2.7}]}]}, "notes": ["Where two minima follow each other on the path, the saddle between them wasn't located. They can differ in conformation or in bonding."], "states": {"about": "All of these are r²SCAN+rVV10's, unless a key names another method. An atom's number is its place in the cell, and a bonded neighbour is any atom within about 1.3 times the sum of the covalent radii, which at a saddle can be a mere contact. Energies count from the surface before the step, with any arriving gas far away. An imaginary wavenumber is from DFT's curvature along a direction that the optimiser's model gave, so its size is roughly a lower limit. Stiff vibrations are the harmonic ones above 1300 cm⁻¹, of the atoms around the reacting bonds alone. A slab's gap and edges are those of the whole thin slab at its k-points, surface states and underside included, so they aren't the material's own. Where a molecule has no bound empty level, its LUMO is a state of its box. The dipole is the whole cell's, and is positive where its positive end is on top. Bader's charges are from VASP's smooth valence density, in basins that critic2 found, and in tests lay up to 0.23 e from those of our DFT code (about 6% of Si's, and 10% of H's). ", "in_order": [{"state": "the surface before the step", "is": "a minimum", "lengths_Å": {"Si85–N94": 1.71}, "stiff_vibrations_per_cm": [3387], "bonded_neighbours_Å": {"Si85": "N99 1.69, N94 1.71, N79 1.72, Cl157 2.10", "N94": "Si85 1.71, Si88 1.73, Si91 1.73"}, "bader_charges_e": {"Si85": 3.05, "N94": -2.32}, "gap_eV": {"r²SCAN+rVV10": 3.91, "HSE06-D3(BJ)": 4.36}, "band_edges_from_the_vacuum_eV": {"r²SCAN+rVV10": {"highest_filled": -4.51, "lowest_empty": -0.6}, "HSE06-D3(BJ)": {"highest_filled": -5.13, "lowest_empty": -0.77}}, "dipole_e_Å": 0.53}, {"state": "the arriving gas", "is": "a molecule of Cl₂", "lengths_Å": {"Cl158–Cl159": 1.99}, "bonded_neighbours_Å": {"Cl158": "Cl159 1.99", "Cl159": "Cl158 1.99"}, "bader_charges_e": {"Cl158": 0.0, "Cl159": 0.0}, "homo_lumo_gap_eV": {"r²SCAN+rVV10": 3.5, "HSE06-D3(BJ)": 4.8}}, {"state": "the adsorbed complex", "is": "a minimum off the path, the lowest that was found with the gas whole, which may lie at another site", "energy_eV": -0.75, "lengths_Å": {"Cl158–Cl159": 2.2, "Cl159–N150": 2.21, "Cl159–H131": 2.42}, "stiff_vibrations_per_cm": [3373], "bonded_neighbours_Å": {"H131": "N98 1.02", "N150": "H153 1.02, H156 1.02, Si93 1.79", "Cl158": "Cl159 2.20", "Cl159": "Cl158 2.20"}, "bader_charges_e": {"H131": 0.45, "N150": -1.43, "Cl158": -0.31, "Cl159": -0.04, "sum over the atoms from the gas": -0.34}, "gap_eV": {"r²SCAN+rVV10": 2.1, "HSE06-D3(BJ)": 3.08}, "dipole_e_Å": -0.09}, {"state": "the path's start", "is": "a minimum", "energy_eV": -0.36, "lengths_Å": {"Si85–Cl158": 5.85, "N94–Cl159": 3.66, "Cl158–Cl159": 2.04, "Si85–N94": 1.7}}, {"state": "saddle 1", "is": "a saddle", "energy_eV": 1.72, "lengths_Å": {"Si85–Cl158": 4.35, "N94–Cl159": 1.93, "Cl158–Cl159": 2.89, "Si85–N94": 1.87}, "angles_deg": {"Cl159–Cl158–Si85": 41, "N94–Si85–Cl158": 76, "Cl158–Cl159–N94": 125, "Si85–N94–Cl159": 99}, "stiff_vibrations_per_cm": [3407], "bonded_neighbours_Å": {"Si85": "N99 1.68, N79 1.71, N94 1.87, Cl157 2.05", "N94": "Si88 1.86, Si85 1.87, Si91 1.90, Cl159 1.93", "Cl158": "none", "Cl159": "N94 1.93"}, "bader_charges_e": {"Si85": 3.02, "N94": -1.72, "Cl158": -0.69, "Cl159": -0.03, "sum over the atoms from the gas": -0.72}, "gap_eV": {"r²SCAN+rVV10": 1.42, "HSE06-D3(BJ)": 2.24}, "dipole_e_Å": -0.78}, {"state": "intermediate 1", "is": "a minimum", "energy_eV": 1.08, "lengths_Å": {"Si85–Cl158": 4.58, "N94–Cl159": 1.8, "Cl158–Cl159": 4.23, "Si85–N94": 1.92}, "stiff_vibrations_per_cm": [3230], "bonded_neighbours_Å": {"Si85": "N99 1.67, N79 1.71, N94 1.92, Cl157 2.05", "N94": "Cl159 1.80, Si85 1.92, Si88 1.93, Si91 1.94", "Cl158": "none", "Cl159": "N94 1.80"}, "bader_charges_e": {"Si85": 3.01, "N94": -1.61, "Cl158": -0.78, "Cl159": 0.02, "sum over the atoms from the gas": -0.76}, "gap_eV": {"r²SCAN+rVV10": 2.09, "HSE06-D3(BJ)": 3.28}, "dipole_e_Å": -0.42}, {"state": "saddle 2", "is": "a saddle", "energy_eV": 2.29, "lengths_Å": {"Si85–Cl158": 4.79, "N94–Cl159": 1.78, "Cl158–Cl159": 4.32, "Si85–N94": 2.88}, "angles_deg": {"Cl159–Cl158–Si85": 47, "N94–Si85–Cl158": 70, "Cl158–Cl159–N94": 90, "Si85–N94–Cl159": 100}, "stiff_vibrations_per_cm": [3304], "bonded_neighbours_Å": {"Si85": "N99 1.66, N79 1.68, N103 2.30, Cl157 2.04", "N94": "Cl159 1.78, Si91 1.81, Si88 1.82", "Cl158": "none", "Cl159": "N94 1.78"}, "bader_charges_e": {"Si85": 2.9, "N94": -1.52, "Cl158": -0.79, "Cl159": -0.03, "sum over the atoms from the gas": -0.82}, "gap_eV": {"r²SCAN+rVV10": 3.35, "HSE06-D3(BJ)": 4.5}, "dipole_e_Å": -0.51, "other_bonds_since_the_reactants": "Si85–N103 formed"}, {"state": "intermediate 2", "is": "a minimum", "energy_eV": 2.26, "lengths_Å": {"Si85–Cl158": 4.9, "N94–Cl159": 1.77, "Cl158–Cl159": 4.35, "Si85–N94": 3.13}, "other_bonds_since_the_reactants": "Si85–N103 formed"}, {"state": "intermediate 3", "is": "a minimum", "energy_eV": 2.48, "lengths_Å": {"Si85–Cl158": 5.42, "N94–Cl159": 1.77, "Cl158–Cl159": 6.16, "Si85–N94": 3.19}, "other_bonds_since_the_reactants": "Si85–N103 formed"}, {"state": "saddle 3", "is": "a saddle", "energy_eV": 3.01, "lengths_Å": {"Si85–Cl158": 2.83, "N94–Cl159": 1.77, "Cl158–Cl159": 4.31, "Si85–N94": 3.2}, "angles_deg": {"Cl159–Cl158–Si85": 60, "N94–Si85–Cl158": 106, "Cl158–Cl159–N94": 96, "Si85–N94–Cl159": 96}, "stiff_vibrations_per_cm": [3490], "bonded_neighbours_Å": {"Si85": "N99 1.71, N79 1.74, N103 2.01, Cl157 2.11", "N94": "Cl159 1.77, Si91 1.78, Si88 1.80", "Cl158": "none", "Cl159": "N94 1.77"}, "bader_charges_e": {"Si85": 2.92, "N94": -1.52, "Cl158": -0.74, "Cl159": -0.05, "sum over the atoms from the gas": -0.79}, "gap_eV": {"r²SCAN+rVV10": 3.33, "HSE06-D3(BJ)": 4.47}, "dipole_e_Å": -0.19, "other_bonds_since_the_reactants": "Si85–N103 formed"}, {"state": "the path's end", "is": "a minimum", "energy_eV": 2.95, "lengths_Å": {"Si85–Cl158": 2.34, "N94–Cl159": 1.77, "Cl158–Cl159": 4.0, "Si85–N94": 3.17}, "stiff_vibrations_per_cm": [3495], "bonded_neighbours_Å": {"Si85": "N99 1.74, N79 1.78, N103 2.06, Cl157 2.21, Cl158 2.34", "N94": "Cl159 1.77, Si91 1.78, Si88 1.80", "Cl158": "Si85 2.34", "Cl159": "N94 1.77"}, "bader_charges_e": {"Si85": 2.9, "N94": -1.52, "Cl158": -0.74, "Cl159": -0.06, "sum over the atoms from the gas": -0.8}, "gap_eV": {"r²SCAN+rVV10": 3.28, "HSE06-D3(BJ)": 4.4}, "dipole_e_Å": 0.11, "other_bonds_since_the_reactants": "Si85–N103 formed"}]}, "structures": {"about": "Positions in Å of the reacting groups and the atoms that hold them, with the vacuum along +z. The minima and saddles are r²SCAN+rVV10's. The slab is periodic in its plane, so two bonded atoms may be printed a cell apart.", "the path's start": "N79 1.96 1.38 11.56; Si85 1.52 2.26 12.96; Si88 3.90 4.04 13.02; Si91 1.14 5.18 13.02; N94 2.19 3.81 13.16; N99 -0.16 2.42 12.94; N103 2.17 -1.08 12.92; Cl157 2.00 1.26 14.79; Cl158 2.44 4.66 18.22; Cl159 2.22 3.23 16.77", "saddle 1": "N79 1.96 1.37 11.57; Si85 1.49 2.12 13.04; Si88 4.01 4.05 13.07; Si91 1.06 5.29 13.08; N94 2.19 3.81 13.42; N99 -0.16 2.45 12.95; N103 2.22 -1.16 12.86; Cl157 1.95 0.99 14.68; Cl158 -0.54 3.31 16.70; Cl159 1.96 3.81 15.34", "saddle 2": "N79 1.97 1.29 11.50; Si85 1.26 1.32 13.03; Si88 3.97 4.07 13.11; Si91 1.13 5.35 13.13; N94 2.22 3.98 13.60; N99 -0.16 2.19 12.95; N103 1.98 -0.85 12.92; Cl157 1.76 1.05 14.99; Cl158 -2.13 3.79 15.35; Cl159 2.20 3.96 15.37", "saddle 3": "N79 1.93 1.25 11.54; Si85 1.28 1.06 13.15; Si88 4.01 4.12 13.10; Si91 1.10 5.30 13.13; N94 2.29 4.06 13.62; N99 -0.08 2.07 13.00; N103 1.90 -0.84 12.96; Cl157 2.73 1.18 14.68; Cl158 0.10 0.24 15.58; Cl159 2.22 3.99 15.39", "the path's end": "N79 1.90 1.24 11.58; Si85 1.26 1.05 13.23; Si88 4.01 4.13 13.09; Si91 1.11 5.29 13.11; N94 2.28 4.03 13.58; N99 -0.07 2.15 12.97; N103 1.93 -0.88 12.95; Cl157 2.95 1.09 14.64; Cl158 0.25 0.35 15.23; Cl159 2.16 3.86 15.34"}, "run_times": ["search for the lowest product with the learned potential PET-MAD and D3(BJ), 2 runs (159 atoms): 588 to 597 s each on 16 vCPUs (AMD EPYC, Intel Xeon).", "search for the step's paths with the learned potential PET-MAD and D3(BJ) (159 atoms): 15,986 s on 16 vCPUs (AMD EPYC).", "starts for a second search with the learned potential PET-MAD and D3(BJ) (159 atoms): 418 s on 8 vCPUs (AMD EPYC).", "searches for saddles and their ends with a learned potential, and not DFT (159 atoms): 279 s on one shared H100.", "single points on a second search's paths with the learned potential PET-MAD and D3(BJ) (159 atoms): 73 s on 4 vCPUs (Intel Xeon).", "first guesses at the step's saddles with the learned potential PET-MAD and D3(BJ) (159 atoms): 333 s on 16 vCPUs (Intel Xeon).", "relaxations with a learned potential, and not DFT (159 atoms): 69 s on one shared H100.", "checks of the proposed structures with the learned potential PET-MAD and D3(BJ) (159 atoms): 22 s on 8 vCPUs (Intel Xeon).", "single points of a molecule or a capped cluster in HSE06-D3(BJ), ωB97M-V, r²SCAN+rVV10, in a triple-zeta basis, in PySCF, 7 runs (29 to 31 atoms): 217 to 765 s each on 16 vCPUs (AMD EPYC).", "single points of a molecule or a capped cluster in HSE06-D3(BJ), ωB97M-V, r²SCAN+rVV10, in a triple-zeta basis, in PySCF (2 atoms): 11 s on 8 vCPUs (Intel Xeon)."]}